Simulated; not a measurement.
{"title": "F• breaking the last Si–O back bond of (*O)SiF₃, from the Si side, on amorphous SiO₂ with 4.1 F per nm² (after 2 HF), at site 1", "sort": "a radical's attack on the last back bond", "process": "chemical etching, by neutral molecules or atoms in a vacuum, with no ions, light or solvent", "equation": "(*O)SiF₃ + F(g) → *O• + SiF₄(g)", "notation": "A star marks an atom that is bound to the rest of the solid, a dot a dangling bond, and (g) one molecule or atom in the gas.", "surface": "amorphous SiO₂ with 4.1 F per nm². The surface had already been through (*O)₃SiF + HF(g) → (*O)₂SiF₂ + *OH. Then came (*O)₂SiF₂ + HF(g) → (*O)SiF₃ + *OH. Each earlier step gave the lowest such product that a search found, whatever its barrier. The values are those of this slab's site 1 alone, and a glass's other sites can differ widely, even with the same formula.", "molecules": ["F, fluorine atom"], "series": [{"series": "A radical breaks one of a surface atom's bonds (the surface: amorphous SiO₂ with 4.1 F per nm²; the site: 1; the bond: to *O (a back bond); the atom's end groups: F₃; the atom's bonds to the solid: 1; the atom that the radical attacks: the reacting one; the earlier steps: 2 × HF)", "what_changes": "the etchant", "here": "F"}, {"series": "A radical breaks one of a surface atom's bonds (the etchant: F; the atom's end groups: F₃; the atom's bonds to the solid: 1; the atom that the radical attacks: the reacting one; the earlier steps: 2 × HF; the kind of bond: one to the solid)", "what_changes": "the surface and its site", "here": "amorphous SiO₂ with 4.1 F per nm²; site 1; (*O)SiF₃; bond to *O (a back bond)"}, {"series": "A radical breaks one of a surface atom's bonds (the etchant: F; the surface: amorphous SiO₂ with 4.1 F per nm²; the site: 1; the atom's end groups at first: F; the atom that the radical attacks: the reacting one; the kind of bond: one to the solid; the earlier steps' gas: HF)", "what_changes": "the number of earlier steps on that atom", "here": "2, (*O)SiF₃, bond to *O (a back bond)"}], "method": {"slab": "The slab was cut from a glass that the learned potential PET-MAD-S 1.6 quenched from the melt, and that r²SCAN+rVV10 relaxed to zero stress. Its lower part is held, and the cut bonds there are capped with H or OH. That potential chose which silanols to condense, and annealed the top, and r²SCAN+rVV10 then chose among several forms. F took the place of every silanol's OH, and one Si bears two. For this record DFT relaxed all but the 34 held atoms of the slab's 99 (Si₂₉H₈O₅₄F₈), in a periodic cell of 12.05 by 12.04 Å at 91° (1.45 nm²) that is 25 Å high.", "dft": "Plane-wave PAW DFT in our DFT code, with a cutoff of 570 eV (around which the plane waves fade out), the Γ point alone, Gaussian smearing of 0.01 eV and a dipole correction. Each gas is one molecule in a box, at the same cutoff. Structures were converged on r²SCAN+rVV10's own forces, to 0.03 eV/Å unless a doubt says otherwise, by our optimiser, in which a learned potential only chooses the next point. Each energy is then a single point with a search for lower electronic states, magnetic ones included. The values in HSE06-D3(BJ), rev-vdW-DF2 and RPBE are such single points on r²SCAN+rVV10's structures, and not those methods' own minima or saddles. RPBE has no dispersion term, so can put a state that dispersion binds, as it does a large adsorbed molecule, far too high. VASP 6.6.1 repeated r²SCAN+rVV10's single points, with its own PAW datasets and a cutoff of 600 eV.", "search": "Paths were searched with the potential PET-MAD (PET-MAD-S 1.6, learned from r²SCAN without spin), with D3(BJ) added. From 1 choice of reacting atoms it relaxed 97 poses with the bonds half made, tried to climb from 6 of them to saddles, and drove the bonds from 10 other starts, and found 10 paths, repeats included. 2 of the lowest paths were then tried in DFT. The record gives one that runs downhill from the gas if there is one, and otherwise the lowest, preferring those without side reactions. A lower path, or another reaction altogether, may exist. Any barrier between the gas and the path's start wasn't searched for in DFT. Beside those counts, a second search from 23 new starts, with another learned potential, offered DFT no further path. Paths that begin after some other reaction were refused. The lowest product was also sought by a second search, from new starts.", "clusters": "A value “on a cluster” is the slab's in HSE06-D3(BJ), plus the named method's less HSE06-D3(BJ)'s on H3F4OSi2, which is cut from each structure around the reacting atoms, with H on its 3 cut bonds. A gas is its own cluster. Those runs are our DFT code's, all-electron and scalar-relativistic, with the functionals in x2c-TZVPPall with added diffuse functions, and with no counterpoise correction. CCSD(T) is on restricted Hartree–Fock orbitals, with a frozen core and frozen natural orbitals, in x2c-TZVPPall, and MP2 adds the step to x2c-QZVPPall with diffuse functions, without extrapolating. Whatever the cluster leaves out, such as most of a molecule's binding by dispersion, stays the hybrid's. As a test of the cut, the change from r²SCAN+rVV10 to HSE06-D3(BJ) in the reaction energy differs by 0.01 eV between cluster and slab, or 3% of that value.", "zero_point_terms": "They are harmonic, from the vibrations of 7 atoms at and around the reacting bonds, with all the others held.", "warnings": "The optimiser's points go through the program's interface for dynamics, which can warn of a trajectory's energy whenever the search jumps to an unrelated structure. A real change of electronic state at a given structure shows against its single point, and is then listed as a doubt."}, "known_errors": ["For five abstractions of H from silanes and germane by H or Br atoms in the gas, whose measured activation energies are 0.03 to 0.22 eV, r²SCAN+rVV10 and HSE06-D3(BJ) gave no barrier, and CCSD(T) on r²SCAN+rVV10's paths was 67% too low, so all missed our mark. The highest step of one atom's removal didn't predict the measured activation energies of eight whole etches of Si and SiO₂, and missed our mark. Three of those, all by halogens or their atoms, had a stage for which no path to a stable product was found, and the other five were off by 0.8 eV on average (about 80%).", "In a random 44 steps with a whole barrier, a harder search from another seed moved that by a mean 0.04 eV (3%), and lowered no highest saddle by over 0.05 eV, but in two it found only a barrier 0.3 or 0.5 eV (5 or 48%) higher. Of eight with a partial or stray path, it lowered one by 1.05 eV (75% of those barriers' mean). Of 11 with no barrier, it gave a saddle in one. ", "Energies are electronic ones, extrapolated to no smearing, with no zero-point, thermal or entropy terms and no spin–orbit coupling. They hold for this slab and coverage, and the slab's size wasn't varied for this case.", "A surface that earlier steps prepared may not be in its lowest form. "], "doubts": ["Semilocal DFT spreads an unpaired electron too widely, which usually lowers a radical's barriers, and can remove them."], "reacting_bonds": {"mechanism_searched": "The radical binds to the reacting Si atom, and the bond parts. An attack on the bond's other atom is another step.", "site_and_mechanism": "directly", "bonds_to_form": ["Si74–F100"], "bonds_to_break": ["Si74–O63"]}, "outcome": "No barrier was found along this path. DFT followed it downhill to the reacted state. It starts 0.13 eV below the reactants apart, with the gas's nearest atom 2.3 Å from one of the surface's. That took a rough scan of the bonds' lengths out of a shallow minimum, which rose by no more than 0.05 eV. The step's largest rise is from the path's end to the products apart.", "values": [{"quantity": "barrier from the path's start to its end", "definition": "No saddle was found, in r²SCAN+rVV10. The other methods didn't test that.", "eV": {"r²SCAN+rVV10": 0.0}}, {"quantity": "largest rise", "definition": "Each method's own largest rise from one state to a later one, between the reactants and the products, among the states that it calculated. In r²SCAN+rVV10 it's from the path's end to the products apart.", "eV": {"r²SCAN+rVV10": 0.51, "CCSD(T) on a cluster": 0.42, "HSE06-D3(BJ)": 0.43, "rev-vdW-DF2": 0.37, "RPBE": 0.0, "ωB97M-V on a cluster": 0.45, "r²SCAN+rVV10 in VASP": 0.51}, "agreement": "The slab's 3 methods with dispersion span 0.14 eV, or 27% of r²SCAN+rVV10's value.", "zero_point_term_to_add_eV": {"r²SCAN+rVV10": -0.03}}, {"quantity": "adsorption energy"}, {"quantity": "reaction energy", "definition": "The energy of the products apart less that of the reactants apart. It's negative where the step releases energy. The surface after was relaxed from this path's end, and may not be in its lowest form.", "eV": {"r²SCAN+rVV10": -0.51, "CCSD(T) on a cluster": -0.3, "HSE06-D3(BJ)": -0.35, "rev-vdW-DF2": -0.76, "RPBE": -1.31, "ωB97M-V on a cluster": -0.34, "r²SCAN+rVV10 in VASP": -0.49}, "agreement": "The slab's 3 methods with dispersion agree on the sign, and span 0.41 eV, or 80% of r²SCAN+rVV10's value. RPBE, without dispersion, has the same sign as r²SCAN+rVV10.", "zero_point_term_to_add_eV": {"r²SCAN+rVV10": -0.01}}, {"quantity": "reaction energy before anything leaves", "definition": "The energy of the path's end less that of the reactants apart.", "eV": {"r²SCAN+rVV10": -1.01, "CCSD(T) on a cluster": -0.72, "HSE06-D3(BJ)": -0.78, "rev-vdW-DF2": -1.13, "RPBE": -0.96, "ωB97M-V on a cluster": -0.79, "r²SCAN+rVV10 in VASP": -1.0}, "agreement": "The slab's 3 methods with dispersion agree on the sign, and span 0.35 eV, or 35% of r²SCAN+rVV10's value. RPBE, without dispersion, has the same sign as r²SCAN+rVV10.", "zero_point_term_to_add_eV": {"r²SCAN+rVV10": 0.02}}, {"quantity": "desorption energy of what leaves", "definition": "The energy of the products apart less that of the path's end. It includes the surface's relaxation afterwards, and no barrier to it was searched for.", "eV": {"r²SCAN+rVV10": 0.51, "CCSD(T) on a cluster": 0.42, "HSE06-D3(BJ)": 0.43, "rev-vdW-DF2": 0.37, "RPBE": -0.35, "ωB97M-V on a cluster": 0.45, "r²SCAN+rVV10 in VASP": 0.51}, "agreement": "The slab's 3 methods with dispersion agree on the sign, and span 0.14 eV, or 27% of r²SCAN+rVV10's value. RPBE, without dispersion, has the opposite sign to r²SCAN+rVV10.", "zero_point_term_to_add_eV": {"r²SCAN+rVV10": -0.03}}], "notes": ["A separate search over sites and conformers found no product of this equation alone that lies more than 0.05 eV below this path's."], "states": {"about": "All of these are r²SCAN+rVV10's, unless a key names another method. An atom's number is its place in the cell, and a bonded neighbour is any atom within about 1.3 times the sum of the covalent radii, which at a saddle can be a mere contact. Energies count from the surface before the step, with any arriving gas far away. Atoms' moments are Hirshfeld's. A slab's gap and edges are those of the whole thin slab at its k-points, surface states and underside included, so they aren't the material's own. Where a molecule has no bound empty level, its LUMO is a state of its box. The dipole is the whole cell's, and is positive where its positive end is on top.", "in_order": [{"state": "the surface before the step", "is": "a minimum", "lengths_Å": {"Si74–O63": 1.6}, "bonded_neighbours_Å": {"O63": "Si74 1.60, Si48 1.61", "Si74": "F98 1.56, F96 1.57, F94 1.57, O63 1.60"}, "bader_charges_e": {"O63": -1.67, "Si74": 3.39}, "gap_eV": {"r²SCAN+rVV10": 6.56, "HSE06-D3(BJ)": 7.72}, "band_edges_from_the_vacuum_eV": {"r²SCAN+rVV10": {"highest_filled": -8.69, "lowest_empty": -2.13}, "HSE06-D3(BJ)": {"highest_filled": -9.66, "lowest_empty": -1.94}}, "dipole_e_Å": -0.73, "angles_deg": {"Si74–O63–Si48": 143}}, {"state": "the arriving gas", "is": "an atom of F", "bonded_neighbours_Å": {"F100": "none"}, "bader_charges_e": {"F100": 0.0}, "moments_muB": {"molecule": 1.0, "F100": 1.0}}, {"state": "the path's start", "is": "a minimum", "energy_eV": -0.13, "lengths_Å": {"Si74–F100": 3.1, "Si74–O63": 1.6}, "bonded_neighbours_Å": {"O63": "Si74 1.60, Si48 1.62", "Si74": "F96 1.57, F98 1.57, F94 1.57, O63 1.60", "F100": "none"}, "bader_charges_e": {"O63": -1.67, "Si74": 3.39, "F100": -0.04}, "moments_muB": {"cell": 1.0, "F100": 0.94}, "gap_eV": {"r²SCAN+rVV10": 1.1, "HSE06-D3(BJ)": 2.98}, "dipole_e_Å": -0.75}, {"state": "the path's end", "is": "a minimum", "energy_eV": -1.01, "lengths_Å": {"Si74–F100": 1.56, "Si74–O63": 2.78}, "bonded_neighbours_Å": {"O63": "Si48 1.64", "Si74": "F98 1.55, F96 1.56, F100 1.56, F94 1.58", "F100": "Si74 1.56"}, "bader_charges_e": {"O63": -0.89, "Si74": 3.4, "F100": -0.85}, "moments_muB": {"cell": 1.0, "O63": 0.83}, "gap_eV": {"r²SCAN+rVV10": 1.91, "HSE06-D3(BJ)": 3.54}, "dipole_e_Å": -0.77}, {"state": "the surface after the step", "is": "a minimum", "bonded_neighbours_Å": {"O63": "Si48 1.64"}, "bader_charges_e": {"O63": -0.87}, "moments_muB": {"cell": 1.0, "O63": 0.86}, "gap_eV": {"r²SCAN+rVV10": 1.92, "HSE06-D3(BJ)": 3.59}, "band_edges_from_the_vacuum_eV": {"r²SCAN+rVV10": {"highest_filled": -8.57, "lowest_empty": -6.66}, "HSE06-D3(BJ)": {"highest_filled": -9.58, "lowest_empty": -5.99}}, "dipole_e_Å": -0.79}, {"state": "the leaving gas", "is": "a molecule of SiF₄", "lengths_Å": {"Si74–F100": 1.56}, "bonded_neighbours_Å": {"Si74": "F98 1.56, F100 1.56, F96 1.56, F94 1.56", "F100": "Si74 1.56"}, "bader_charges_e": {"Si74": 3.4, "F100": -0.85}, "homo_lumo_gap_eV": {"r²SCAN+rVV10": 10.51, "HSE06-D3(BJ)": 11.53}}]}, "structures": {"about": "Positions in Å of the reacting groups and the atoms that hold them, with the vacuum along +z. The minima and saddles are r²SCAN+rVV10's. The slab is periodic in its plane, so two bonded atoms may be printed a cell apart.", "the path's start": "Si48 7.53 2.56 11.95; O63 6.78 3.27 13.20; Si74 5.39 3.26 13.98; F94 4.52 2.03 13.54; F96 4.59 4.56 13.61; F98 5.61 3.29 15.53; F100 3.89 2.06 16.41", "the path's end": "Si48 7.55 2.57 11.93; O63 6.89 3.43 13.16; Si74 4.44 3.44 14.48; F94 4.68 2.37 13.35; F96 4.47 4.87 13.86; F98 5.47 3.34 15.64; F100 3.02 3.16 15.07"}, "notes_on_the_results": {"doubts": ["This is one patch of 1.5 nm² of one glass, whose sites differ from each other and from other patches'. It has strained small rings, and hollows about 5 Å deep. Its highest filled level lies at its back."]}, "run_times": ["search for the lowest product with the learned potential PET-MAD and D3(BJ), 3 runs (97 to 100 atoms): 354 to 592 s each on 16 vCPUs (AMD EPYC, Intel Xeon).", "r²SCAN+rVV10 relaxation in our DFT code, with the learned potential PET-MAD choosing the steps, 13 runs (95 to 100 atoms): 36 to 565 s each on 16 vCPUs (AMD EPYC, Intel Xeon).", "r²SCAN+rVV10 single point in our DFT code, with a search for lower electronic states, 15 runs (95 to 100 atoms): 47 to 279 s each on 16 vCPUs (AMD EPYC, AMD EPYC 9755, Intel Xeon, Intel Xeon 6975P-C).", "r²SCAN+rVV10 relaxation of a molecule in our DFT code, with the learned potential PET-MAD choosing the steps, 4 runs (1 to 5 atoms): 11 to 25 s each on 8 vCPUs (AMD EPYC).", "r²SCAN+rVV10 single point of a molecule in our DFT code, with a search for lower electronic states, 4 runs (1 to 5 atoms): 17 to 23 s each on 8 vCPUs (AMD EPYC).", "relaxations with the learned potential PET-MAD and D3(BJ) (99 atoms): 602 s on 8 vCPUs (AMD EPYC).", "search for the step's paths with the learned potential PET-MAD and D3(BJ) (100 atoms): 2,678 s on 16 vCPUs (AMD EPYC).", "starts for a second search with the learned potential PET-MAD and D3(BJ) (100 atoms): 334 s on 8 vCPUs (AMD EPYC).", "searches for saddles and their ends with a learned potential, and not DFT (100 atoms): 165 s on one shared H100.", "r²SCAN+rVV10 search for saddles and their ends in our DFT code, with the learned potential PET-MAD choosing the steps (100 atoms): 16,286 s on 16 vCPUs (Intel Xeon).", "first guesses at the step's saddles with the learned potential PET-MAD and D3(BJ) (100 atoms): 449 s on 16 vCPUs (AMD EPYC).", "relaxations with a learned potential, and not DFT (95 atoms): 11 s on one shared H100.", "checks of the proposed structures with the learned potential PET-MAD and D3(BJ) (100 atoms): 63 s on 8 vCPUs (Intel Xeon).", "rev-vdW-DF2 single point of a molecule in our DFT code, with a search for lower electronic states, 2 runs (1 to 5 atoms): 17 s each on 8 vCPUs (AMD EPYC).", "RPBE single point of a molecule in our DFT code, with a search for lower electronic states, 2 runs (1 to 5 atoms): 8 to 10 s each on 8 vCPUs (AMD EPYC).", "HSE06-D3(BJ) single point of a molecule in our DFT code, with a search for lower electronic states, 2 runs (1 to 5 atoms): 10 to 16 s each on 8 vCPUs (AMD EPYC).", "rev-vdW-DF2 single point in our DFT code, with a search for lower electronic states (99 atoms): 59 s on 16 vCPUs (AMD EPYC 9755).", "RPBE single point in our DFT code, with a search for lower electronic states (99 atoms): 29 s on 16 vCPUs (Intel Xeon 6975P-C).", "HSE06-D3(BJ) single point in our DFT code, with a search for lower electronic states (99 atoms): 268 s on 16 vCPUs (AMD EPYC 9755).", "rev-vdW-DF2 single points on 3 structures in our DFT code, with a search for lower electronic states (100 atoms): 376 s on 16 vCPUs (AMD EPYC).", "RPBE single points on 3 structures in our DFT code, with a search for lower electronic states (100 atoms): 203 s on 16 vCPUs (Intel Xeon).", "HSE06-D3(BJ) single points on 3 structures in our DFT code, with a search for lower electronic states (100 atoms): 46 s on one H100.", "r²SCAN+rVV10 force constants by finite differences in our DFT code, 4 runs (95 to 100 atoms): 330 to 1,508 s each on 16 vCPUs (AMD EPYC, Intel Xeon, Intel Xeon 6975P-C).", "r²SCAN+rVV10 force constants by finite differences in our DFT code, 2 runs (1 to 5 atoms): 24 to 86 s each on 8 vCPUs (AMD EPYC).", "single points of a molecule or a capped cluster in HSE06-D3(BJ), ωB97M-V, r²SCAN+rVV10, in a triple-zeta basis, in our DFT code, 6 runs (1 to 10 atoms): 3 to 29 s each on 8 vCPUs (AMD EPYC, Intel Xeon).", "CCSD(T) of a molecule or a capped cluster in a triple-zeta basis, with MP2 in a quadruple-zeta one, in our DFT code, 3 runs (9 to 10 atoms): 37 to 359 s each on 16 vCPUs (AMD EPYC, Intel Xeon).", "CCSD(T) of a molecule or a capped cluster in a triple-zeta basis, with MP2 in a quadruple-zeta one, in our DFT code, 3 runs (1 to 5 atoms): 5 to 11 s each on 8 vCPUs (AMD EPYC)."]}